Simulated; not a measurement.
{"film": "amorphous In–Ga–Zn oxide (In:Ga:Zn = 4:2:3)", "defect": "two H in an oxygen vacancy", "method": "Plane-wave PAW DFT in VASP 6.6.1, with the potentials In_d, Ga_d_GW, Zn, O and H, at 450 eV, in a periodic amorphous cell of about 72 metal atoms, made self-consistent at the one k-point (¼, ¼, ¼). Each run begins with a rough one in PBEsol, which in a charged cell gives a BRMIX warning, as it starts from neutral atoms. Every run is a single point at a structure that r²SCAN relaxed in our DFT code, in a cell that a learned potential had quenched. A defect's structure is a minimum from a search about one site. It needn't be the lowest there, nor its charge the stable one. The cell has one defect for about 100 O, and a uniform background cancels any charge. Its O are matched to the perfect film's by the least movement, which also names any vacant site, and a distance from the defect is from the nearest of that site and its H. r²SCAN and LAK are meta-GGAs, and HSE06 is a screened hybrid. A quadrupole coupling, as NMR sees it, is C_Q = eQV_zz/h, where V_zz is the largest principal value in size of the electric field gradient at the nucleus, with the atoms at rest and no spin. η is that tensor's asymmetry, from 0 to 1, and near 1 the sign of C_Q means little. Q is 2.85783 for ²H, −25.58 for ¹⁷O, 772 for ¹¹⁵In, 107 for ⁷¹Ga and 122 for ⁶⁷Zn, in mb (Pyykkö, Mol. Phys. 116, 1328, 2018), the last good to 8%. The cores are frozen, so their polarisation is left out. The atoms described are any H, any hydroxyl's O, the nearest metal to any H on metal and, where electrons are trapped, the nearby metal or pair of metals whose spheres gain most s electrons in r²SCAN. Beside an H, those must also match the metals that hold the electrons in our DFT code. If that leaves no O or no metal, the most changed one is added, which is that within 4 Å whose 1s level the defect moves most, up or down. In, Ga and Zn count as bonded to O within 2.65, 2.35 and 2.5 Å, and to H within 2.45, 2.2 and 2.25, and H to O within 1.3.", "film's_making": "The film is modelled by 6 cubic, periodic and stoichiometric cells of 168 atoms, with no surface and no hydrogen of their own. A learned potential cooled each from a melt, at 10 K/ps from 1,900 to 700 K, at no pressure. 2 more of this film's cells were dropped for beginning to crystallise. r²SCAN relaxed the cells to zero pressure, though a cube keeps a shear stress of about 1 GPa, and aged them: it put a vacancy (neutral, and +2) or a proton at each O, or a hydride beside each metal atom, relaxed, undid that and relaxed again, and kept any form that was over 0.04 eV lower with no O–O or metal–metal bond. A wider search can still find lower ones. A sputtered or ALD film isn't made so, and its structure may differ.", "known_errors": "Against PySCF's r²SCAN with all electrons in 11 small molecules, the gradients at In, Ga and Zn were on average 10 to 12% too small with the usual potentials, and 2 to 4% with semicore ones, which free the next s and p shells. With either they were about 4% too small at O, and 3% too large at H. In four cells of amorphous InGaZnO₄, semicore potentials raised In's by 10%, Ga's by 9% and Zn's by 4%. No value here is corrected for that. In five defects' cells with the usual potentials, a cutoff of 600 eV or four k-points moved an element's in r²SCAN by under 1% on average. No larger cell was tried, and no second code has repeated a film.", "lab_check": "Against seven measured couplings of Zn, Ga and O in crystalline oxides and hydroxides, r²SCAN's median miss was 20%, which misses our bar of 15%, LAK's 20% and HSE06's 18%. r²SCAN's were 20 to 26% too small at three Ga, 43% at the one Zn, and up to 17% too large at three O. With semicore potentials, which we tried afterwards, its median miss was 18%. We found none at In or H, or in a film.", "series": "Quadrupole couplings: pairs of H in oxygen vacancies in amorphous In–Ga–Zn oxide (In:Ga:Zn = 4:2:3)", "cell": {"name": "cell 1, site 121", "atoms_with_no_defect": "In32 Ga16 Zn24 O96", "side_Å": 12.83, "film's_density_g/cm³": 6.04}, "charge": "0", "hydrogen_is": "two H on metals", "metals_about_the_vacant_site_in_the_perfect_film": "In2Ga2", "atoms_within_4_Å_of_the_defect_or_described_below,_by_their_numbers_in_this_cell,_xyz_in_Å": "the vacant site: -0.21 -1.05 -0.28; H 167: 0.00 0.00 0.00; H 168: -1.07 -1.78 -0.20; Ga 37: 1.40 0.46 -0.51; Ga 46: -1.61 -0.34 -0.97; In 12: -0.29 -2.72 1.49; In 17: -0.15 -2.84 -1.86; O 125: -0.64 -0.84 -2.46; O 165: 1.39 -1.50 1.44; O 160: -1.91 -1.52 2.09; O 134: -1.85 1.48 -0.71; O 115: -3.36 -1.04 -0.94; O 123: 1.82 1.40 1.05; O 117: -0.33 -4.21 -0.03; Zn 66: -0.95 2.17 1.11; O 73: -2.25 -3.47 -1.95; O 100: 1.19 1.55 -2.00; In 29: -3.66 -1.97 1.02; O 157: -0.52 1.19 2.75; In 15: 1.37 0.13 2.77; O 132: 2.94 -0.49 -1.05; O 133: 1.82 -3.29 -1.30; Zn 63: -2.26 -4.77 -0.36; O 128: -3.70 -3.94 0.54; Zn 69: 0.18 0.51 -3.51; Zn 71: -3.75 -2.30 -2.58; O 116: 0.07 3.65 0.44; Ga 42: 2.95 -2.06 -2.06; Zn 56: 3.06 -2.39 1.49", "nuclei": [{"nucleus": "²H of atom 167", "is": "an H on metal", "neighbours_(and_how_many_O_each_metal_has)": "Ga at 1.56 Å (3 O), Ga at 1.91 Å (3 O); nearest O at 2.48 and 2.50 Å; H at 2.08 Å", "C_Q_MHz": {"r²SCAN": 0.084, "LAK": 0.087, "HSE06": 0.086}, "η": {"r²SCAN": 0.19, "LAK": 0.19, "HSE06": 0.2}}, {"nucleus": "²H of atom 168", "is": "an H on metal", "neighbours_(and_how_many_O_each_metal_has)": "Ga at 1.72 Å (3 O), In at 2.09 Å (4 O), In at 2.18 Å (5 O); nearest O at 2.45 and 2.48 Å; H at 2.08 Å", "C_Q_MHz": {"r²SCAN": 0.051, "LAK": 0.054, "HSE06": 0.054}, "η": {"r²SCAN": 0.45, "LAK": 0.46, "HSE06": 0.44}}, {"nucleus": "¹⁷O of atom 125", "is": "the most changed O within 4 Å", "neighbours_(and_how_many_O_each_metal_has)": "Ga at 1.84 Å (3 O), Zn at 1.90 Å (4 O), In at 2.14 Å (5 O)", "from_the_defect_Å": 2.23, "in_the_perfect_film": "Ga at 1.84 Å (4 O), Zn at 1.89 Å (4 O), In at 2.20 Å (6 O)", "moved_from_there_Å": 0.45, "in_the_perfect_film_in_r²SCAN": {"C_Q_MHz": 4.92, "η": 0.28}, "C_Q_MHz": {"r²SCAN": 5.49, "LAK": 5.17, "HSE06": 5.65}, "η": {"r²SCAN": 0.13, "LAK": 0.13, "HSE06": 0.14}}, {"nucleus": "⁷¹Ga of atom 37", "is": "the nearest metal to an H on metal", "neighbours": "O at 1.86, 1.87 and 1.88 Å; H at 1.56 Å; nearest metal In at 3.07 Å", "from_the_defect_Å": 1.56, "in_the_perfect_film": "O at 1.89, 1.90, 1.92, 1.95 and 2.14 Å; nearest metal Ga at 3.19 Å", "moved_from_there_Å": 0.55, "in_the_perfect_film_in_r²SCAN": {"C_Q_MHz": 4.6, "η": 0.76}, "C_Q_MHz": {"r²SCAN": -19.3, "LAK": -19.1, "HSE06": -19.5}, "η": {"r²SCAN": 0.96, "LAK": 0.97, "HSE06": 0.97}}, {"nucleus": "⁷¹Ga of atom 46", "is": "the nearest metal to an H on metal", "neighbours": "O at 1.84, 1.86 and 1.88 Å; H at 1.72 and 1.91 Å; nearest metal In at 3.02 Å", "from_the_defect_Å": 1.72, "in_the_perfect_film": "O at 1.84, 1.84, 1.86 and 1.89 Å; nearest metal In at 2.99 Å", "moved_from_there_Å": 0.26, "in_the_perfect_film_in_r²SCAN": {"C_Q_MHz": -17.9, "η": 0.74}, "C_Q_MHz": {"r²SCAN": 23.4, "LAK": 23.6, "HSE06": 24.4}, "η": {"r²SCAN": 0.52, "LAK": 0.52, "HSE06": 0.52}}], "other_atoms_within_4_Å": {"columns": "the atom (and its neighbours), its distance from the defect in Å, C_Q in MHz in the perfect film in r²SCAN, the same here in r²SCAN, LAK and HSE06, and η here in r²SCAN", "rows": ["In 12 (4 O and 1 H, was 5 O) 2.09 78 -71 -71 -76 0.16", "In 17 (5 O and 1 H, was 6 O) 2.18 183 135 134 142 0.98", "O 165 (In2Zn, was In2GaZn) 2.40 1.70 4.17 3.95 4.34 0.60", "O 160 (In3) 2.45 6.19 5.86 5.45 6.16 0.16", "O 134 (InGaZn2) 2.48 4.19 4.34 4.16 4.48 0.22", "O 115 (InGa2Zn) 2.51 2.96 2.62 2.52 2.75 0.95", "O 123 (InGa2) 2.52 -4.77 4.28 4.05 4.44 0.93", "O 117 (In3Zn) 2.55 2.57 2.58 2.40 2.66 0.80", "Zn 66 (4 O) 2.61 -24.5 -21.4 -21.8 -22.1 0.74", "O 73 (InGaZn2) 2.71 -2.00 -1.77 -1.70 -1.83 0.58", "O 100 (InGaZn2, was InGaZn) 2.80 4.29 3.49 3.28 3.69 0.51", "In 29 (5 O) 2.87 -150 -123 -123 -130 0.70", "O 157 (In2Zn2) 3.04 -2.02 -1.74 -1.66 -1.79 0.40", "In 15 (5 O, was 6 O) 3.09 -212 -184 -182 -194 0.62", "O 132 (InGa2) 3.16 5.62 5.99 5.64 6.21 0.19", "O 133 (In2Ga) 3.19 4.91 5.11 4.78 5.35 0.23", "Zn 63 (4 O) 3.22 24.1 23.3 23.8 24.0 0.69", "O 128 (InZn2) 3.48 4.73 4.88 4.54 5.10 0.20", "Zn 69 (4 O) 3.55 -26.2 -23.9 -24.2 -24.8 0.32", "Zn 71 (5 O) 3.62 -10.0 8.9 9.1 8.8 0.60", "O 116 (InGaZn) 3.68 5.57 5.56 5.18 5.79 0.42", "Ga 42 (4 O) 3.76 -7.4 -6.2 -6.3 -6.5 0.24", "Zn 56 (4 O) 3.95 25.8 25.8 26.3 26.4 0.69"]}, "run_times": ["r²SCAN ground state, with core levels and field gradients, in VASP, 2 runs (168 to 169 atoms): 425 to 461 s each on 16 vCPUs (AMD EPYC, Intel Xeon).", "LAK ground state, with core levels and field gradients, in VASP (169 atoms): 789 s on 16 vCPUs (AMD EPYC).", "HSE06 ground state, with core levels and field gradients, in VASP (169 atoms): 2,828 s on 16 vCPUs (Intel Xeon)."]}